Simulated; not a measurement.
{"formula": "CsYHgSe3", "space_group": "Cmcm", "property": "refractive index and optical absorption", "method": {"name": "r²SCAN+rVV10 by independent particles, moved to HSE06's gap, without excitons, local fields, phonons or spin–orbit coupling", "program": "dft", "known_error": "In our tests on 54 crystals with direct gaps over 1.2 eV, it missed the refractive index measured below the gap by 3% on average, while Abbe numbers were about a quarter too high, and absorption near the edge was often only half the measured."}, "notes": ["If p, d or f levels of Hg form a band edge, spin–orbit coupling mixes them, which can shrink the spread between polarisations.", "The onsets share the error of HSE06's gap. In our tests on 150 semiconductors to which it gave 1 to 4 eV, HSE06 missed the measured gap by 0.3 eV on average, and was up to about 1 eV too narrow in ionic ones.", "The remaining notes are on the crystal's structure and ground state.", "The gap in r²SCAN+rVV10 is typically 20 to 30% too narrow, by our tests."], "caution": "Some of these results are doubtful; see the notes after them.", "values": {"refractive_index_at_long_wavelengths": 2.43, "electronic_permittivity": 5.88, "refractive_index_at_589_nm": 2.63, "refractive_index_at_589_nm_by_polarisation": {"along a": 2.65, "along b": 2.48, "along c": 2.77}, "birefringence_at_long_wavelengths": 0.206, "birefringence_at_589_nm": 0.291, "abbe_number": null, "onset_of_direct_absorption_at_1_per_μm_eV": 2.46, "onset_above_band_gap_eV": 0.1, "onset_of_direct_absorption_at_10_per_μm_eV": 3.25, "direct_absorption_at_589_nm_per_μm": 0, "efficiency_of_an_ideal_solar_cell_0.5_μm_thick_by_direct_absorption_percent": 13.2}, "structure": {"cell": {"a": 4.237, "b": 15.836, "c": 11.044}, "sites": [["Cs", "4c", 0, 0.2563, 0.25], ["Y", "4a", 0, 0, 0], ["Hg", "4c", 0, 0.549, 0.25], ["Se", "4c", 0, 0.9401, 0.25], ["Se", "8f", 0, 0.3777, 0.5401]], "relaxed_in": "r²SCAN+rVV10", "starting_structure": "a measured one from the Crystallography Open Database"}, "ground_state": {"method": "r²SCAN+rVV10", "program": "dft", "energy_above_hull_meV_per_atom": 0, "magnetic_order": "none"}, "notes_on_the_results": {"notes": ["Every transition is moved up by 0.51 eV, which makes the least direct gap 2.36 eV, as in HSE06. That is also its band gap.", "The transition across r²SCAN+rVV10's least direct gap, at Γ, is allowed: its Kane energy 2|p|²/m is 1.88 eV, as a mean over polarisations (5.6 along a, 0.00 along b and 0.00 along c). Another strong transition lies only 0.13 eV higher, and isn't counted.", "Some polarisation reaches 1 per μm at 2.38 eV, and at 2.60 eV all of them do, a spread of 0.23 eV. By axis, it is first reached at 2.38 eV along a, 2.60 eV along b and 2.50 eV along c.", "Up to 9 eV, the mean ε₂, smoothed, has peaks of 9.2 at 4.3 eV and 7.4 at 5.8 eV.", "The mean index rises by 0.2572 from 656 to 486 nm, for an Abbe number of 6.4, which doesn't count, since the crystal absorbs at or near those wavelengths.", "Sunlight (AM1.5G) offers 8.1 mA/cm² above the band gap of 2.36 eV, of which a film 500 nm thick on a mirror, with no reflection at its front, absorbs 7.0. With only the radiative loss of a perfect absorber with that gap, a film's efficiency would be 13.2%.", "Spin–orbit coupling, which is left out, narrows the least direct gap by 0.10 eV, and may move the onsets by as much."]}, "run_times": {"this_property": ["HSE06 single point with band energies (12 atoms, 24 k-points, bands at 2 k-points): 22 s on 16 vCPUs (AMD EPYC).", "r²SCAN+rVV10 single point with independent-particle optics, 2 runs (12 atoms, 81 k-points): 28 s (1 k-point for the optics, 34 empty bands) and 7.8 min (75 empty bands) on 4 vCPUs (AMD EPYC).", "Together these used 39 vCPU-minutes."]}}